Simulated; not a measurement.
{"formula": "Nb5Si3B", "space_group": "P6_3/mcm", "property": "vacancy", "of": {"defect": "B vacancy", "charge": 0}, "method": {"name": "r²SCAN supercell, relaxed in a fixed cell", "program": "dft", "known_error": "In 25 pure metals the vacancy's energy was 0.3 eV from the measured one on average and up to 1.1 eV off; no alloy or metallic compound was checked, and of magnetic compounds only two oxides, whose O vacancies were 0.3 and 0.9 eV too high."}, "notes": ["It is in a supercell of 54 atoms that repeats every 9.3 Å.", "In the compound the chemical potential of B is at most its element's, and wherever it is lower, the vacancy costs less by as much."], "structure": {"cell": {"a": 7.639, "c": 5.262}, "sites": [["Nb", "4d", "1/3", "2/3", 0], ["Nb", "6g", 0.2473, 0, 0.25], ["Si", "6g", 0.5978, 0, 0.25], ["B", "2b", 0, 0, 0]], "relaxed_in": "r²SCAN", "starting_structure": "a calculated one from the Materials Project"}, "values": {"formation_energy_with_its_atom_put_in_its_element_eV": 0.69, "the_same_with_no_atom_moved_eV": 0.89, "element_as": "α-rhombohedral B (space group R-3m)", "change_of_net_moment_muB": 0.0}, "ground_state": {"method": "r²SCAN", "program": "dft", "energy_above_hull_meV_per_atom": 0, "magnetic_order": "none"}, "notes_on_the_results": {"notes": ["Relaxing moves the nearest atoms: 6 Nb by 0.01 Å inwards; 2 B by 0.07 Å inwards.", "A learned potential (PET-OMat) gave DFT its first guess, and found no other low minimum by pushing the atoms around this vacancy."]}, "run_times": {"this_property": ["The learned potential PET-OMat, relaxations of a supercell with a vacancy (53 atoms, 1 defect position): 24 s on 16 vCPUs (AMD EPYC).", "r²SCAN relaxation in a fixed cell, 2 runs (3×3×3 k-mesh): 13 s (53 atoms, 5 steps) and 14 s (54 atoms, 4 steps) on 16 vCPUs (AMD EPYC).", "r²SCAN single point, 5 runs: from 9 s (53 atoms, 3×3×3 k-mesh) to 19 s (53 atoms, 196 k-points) on 16 vCPUs (AMD EPYC), summing to 74 s.", "r²SCAN single point (18 atoms, 81 k-points): 11 s on 4 vCPUs (AMD EPYC).", "Together these used 34 vCPU-minutes.", "Its runs, timed or not, include those on the perfect crystal, but not any shared ones behind its element's energy."]}}